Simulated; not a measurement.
{"formula": "Cs2PbIBrCl2", "space_group": "I4mm", "property": "Bader charges", "method": {"name": "r²SCAN+rVV10, with Bader's analysis of the density", "program": "our DFT code", "known_error": "In our tests on over 100 crystals, our DFT code's and VASP's mean charges of an element differed by 0.01 e in the median, and by about 0.3 e at most, in perchlorates, where our DFT code's match a calculation with all the electrons."}, "notes": ["A Bader charge is not an oxidation state: in a salt it's usually smaller, and in an alloy it also counts how the atoms share the space.", "Our own script averages the atoms' charges, and gives any maximum of the density on a bond between two like atoms of a non-metal or metalloid to those atoms.", "The values leave out spin–orbit coupling.", "The remaining notes are on the crystal's structure and ground state.", "Without spin–orbit coupling, the gap in r²SCAN+rVV10 of a halide of Tl or Pb is typically about 10% too narrow.", "With spin–orbit coupling a gap in r²SCAN+rVV10 is usually too narrow, so it needn't be nearer the real one than the gap without."], "values": {"mean_charges_e": {"Cs": 0.86, "Pb": 1.23, "I": -0.72, "Br": -0.75, "Cl": -0.74}, "mean_basin_volumes_Å3": {"Cs": 41.2, "Pb": 23.3, "I": 59.5, "Br": 48.8, "Cl": 33.1}}, "structure": {"cell": {"a": 5.622, "c": 18.43}, "sites": [["Cs", "2a", 0, 0, 0], ["Cs", "2a", 0, 0, 0.2647], ["Pb", "2a", 0, 0, 0.6234], ["I", "2a", 0, 0, 0.7986], ["Br", "2a", 0, 0, 0.4627], ["Cl", "4b", 0, 0.5, 0.1274]], "relaxed_in": "r²SCAN+rVV10", "starting_structure": "a calculated one from the Open Quantum Materials Database"}, "ground_state": {"method": "r²SCAN+rVV10", "program": "our DFT code", "energy_above_hull_meV_per_atom": 8, "magnetic_order": "none"}, "notes_on_the_results": {"notes": ["The basins leave out 4% of the cell, where the density is under 0.001 electrons per bohr³."]}, "run_times": {"this_property": ["Our DFT code, r²SCAN+rVV10 single point with Bader charges (7 atoms, 147 k-points): 16 s on 4 vCPUs (AMD EPYC)."]}}